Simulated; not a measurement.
{"property": "binding energies and charge levels of a defect pair", "host": "wurtzite GaN", "formula": "GaN", "space_group": "P6_3mc", "defect": "S on a site of N next to Sn on a site of Ga", "symbol": "S_N–Sn_Ga", "method": "The defects' values and the gaps are calculated by DFT, and not measured. The main ones are the hybrid HSE06's, with r²SCAN's beside them where those were obtained. The program is the DFT code, a plane-wave PAW code, at 420 eV, with one mean-value k-point in each supercell. In every functional the cell is held at r²SCAN's lattice, and the host's sites and the distances between them are r²SCAN's. At each charge r²SCAN relaxed many starts in the small cell (sites, bonds made or broken, spins and random moves), and the best of those in the main cell. HSE06 then relaxed the best few at the charges that might be stable, with further starts where a carrier might settle on one atom. Charged cells have Kumagai and Oba's correction (Phys. Rev. B 89, 195205), by our own code, with the static permittivity. Band edges are the perfect crystal's in the same functional, a hybrid's from a coarse mesh plus r²SCAN's change to a fine one, and they aren't shifted to the measured gap. As a check of the size, r²SCAN's lowest structures were relaxed again in the large cell. There is no spin–orbit coupling, dispersion term or vibrational energy. Each run's spin is collinear and fixed. Open shells with no net spin were tried only on dangling bonds in a covalent crystal, or where some moments had turned over by themselves. Holes on separate anions were mostly tried only with parallel spins, so their net spin is undecided.", "known_error": "Against 60 measured levels of pairs, most of them in Si and none a deep one in an oxide, this method's HSE06 missed by 0.09 eV on average and by at most 0.42, so close levels or spins may be in the wrong order, and 14 of the 60 came out metastable or at or beyond a band's edge. Against 18 measured binding energies HSE06 missed by 0.21 eV on average and by at most 0.74, nearly always binding too strongly. Other functionals' values weren't checked against measurements. Levels in wide-gap oxides and nitrides are probably less sure, since they move with the share of exact exchange. The large cell moved about 95% of r²SCAN's levels and bindings by 0.09 eV or less, though it tends to move a layered host's further. Searching 61 defects again, with three times the random moves, found a lower state in HSE06 for 5 of them, by 0.2 to 0.5 eV, and at 7 of 183 stable charges.", "definitions": "The two parts are nearest neighbours of their kinds of site, and an interstitial lies beside its partner or on an atom beside it. A binding energy is the separate parts' energy less the pair's, so it's positive where they attract. At a fixed charge the parts share it in the cheapest way that their counted states allow, which may leave a hole (h⁺) or an electron (e⁻) to the crystal. At a given Fermi level each has its own stable charge, and electrons come and go at that level. A neutral defect is the lowest of its neutral state and its charged ones with their carriers given to the crystal, at the band's edge or self-trapped. Each charge has the lowest sites, shape and spin that were found for it, so a level may join states on unlike sites. Levels are thermodynamic. Stable charges, structures and unlabelled values are HSE06's. A level at or just beyond an edge is of a localised state, and may lie inside the real gap, above all where HSE06's is too narrow. Another functional's values are for the same charges, from its own valence band, and may lie outside its own gap. They're left out where no such state was obtained in it, or its lowest isn't counted. A state isn't counted if a carrier has over 30% of its weight spread on the far half of the atoms, so shallow, hydrogen-like levels are missing, and such a donor or acceptor shows as charged across the gap. Nor is one in which the host breaks down at an extreme charge, by joining its anions with more holes than the parts bring or by further atoms leaving their sites, though most that have a milder charge's shape do count, as do most pairs with v_O at +2. Such states weren't searched in full. A state's energy is its cell's less the perfect cell's, with its electrons exchanged at the valence band's top and no reservoir for its atoms. Its nearest atoms are in Å from its middle. An atom's moment is the spin in its share of the cell, which can be a neighbour's dangling bond's. A small v is a vacancy.", "notes_with_values_in_HSE06_unless_they_name_another_method": [], "band_gap_eV": {"HSE06": 3.2, "r2SCAN": 2.35}, "binding_energies": {"at_fixed_charge": [{"reaction": "S_N(+1) + Sn_Ga(+1) → S_N–Sn_Ga(+2)", "binding_eV": {"HSE06": -0.9, "r2SCAN": -0.89, "r2SCAN_in_the_large_cell": -0.87}}, {"reaction": "S_N(+1) + Sn_Ga(+1) + e⁻ → S_N–Sn_Ga(+1)", "binding_eV": {"HSE06": -0.75}}], "by_fermi_level_in_HSE06": [{"fermi_level": "the valence band's top", "reaction": "S_N(+1) + Sn_Ga(+1) → S_N–Sn_Ga(+2)", "binding_eV": {"HSE06": -0.9}}, {"fermi_level": "mid-gap", "reaction": "S_N(+1) + Sn_Ga(+1) → S_N–Sn_Ga(+2)", "binding_eV": {"HSE06": -0.9}}, {"fermi_level": "the conduction band's bottom", "reaction": "S_N(+1) + Sn_Ga(+1) + e⁻ → S_N–Sn_Ga(+1)", "binding_eV": {"HSE06": -0.75}}], "between_neutral_defects_in_HSE06": {"binding_eV": {"HSE06": -0.75}, "with_their_carriers_in_the_crystal": ["S_N–Sn_Ga(+1)", "S_N(+1)", "Sn_Ga(+1)"]}, "further_apart_in_r2SCAN": {"charge": 2, "about": "Some pairings beyond nearest neighbours, on the nearest pair's kinds of site, each relaxed once at its spin, with no search. A negative energy means that it's bound more strongly.", "pairings": [{"sites_apart_Å": 3.23, "energy_above_the_nearest_pair_eV": {"r2SCAN": -0.58}}, {"sites_apart_Å": 3.73, "energy_above_the_nearest_pair_eV": {"r2SCAN": -0.56}}, {"sites_apart_Å": 3.74, "energy_above_the_nearest_pair_eV": {"r2SCAN": -0.55}}, {"sites_apart_Å": 3.74, "energy_above_the_nearest_pair_eV": {"r2SCAN": -0.54}}, {"sites_apart_Å": 4.54, "energy_above_the_nearest_pair_eV": {"r2SCAN": -0.52}}, {"sites_apart_Å": 4.54, "energy_above_the_nearest_pair_eV": {"r2SCAN": -0.51}}]}}, "stable_charges_in_HSE06": [2, 1], "charge_transition_levels": [{"transition": "(+2/+1)", "above_valence_band_eV": {"HSE06": 3.04, "r2SCAN": 2.4, "r2SCAN_in_the_large_cell": 2.39}, "below_conduction_band_in_HSE06_eV": 0.15}], "levels_at_or_just_beyond_an_edge_in_HSE06": [{"transition": "(+1/0)", "above_valence_band_eV": {"HSE06": 3.24, "r2SCAN": 2.63, "r2SCAN_in_the_large_cell": 2.61}, "below_conduction_band_in_HSE06_eV": -0.04}], "parts_alone": {"S_N": {"stable_charges_in_HSE06": [1], "charge_transition_levels": []}, "Sn_Ga": {"stable_charges_in_HSE06": [1], "charge_transition_levels": []}}, "states": [{"method": "HSE06", "charge": 2, "stable_for_fermi_levels_eV": [0.0, 3.04], "net_spin_μB": 0, "structure": "One Sn lies 0.37 Å from a 4-fold site of Ga, with 3 N at 2.01 Å and 1 S at 2.38 Å. One S lies on a 4-fold site of N, with 3 Ga at 2.27 Å and 1 Sn at 2.38 Å. Those two atoms are 2.38 Å apart.", "energy_eV": {"HSE06": -2763.843}, "of_which_Kumagai_Oba_correction_eV": 0.95, "nearest_atoms": ["Sn 0.00 0.00 -1.19", "S 0.00 0.00 1.19", "N 0.00 1.98 -1.53", "N -1.71 -0.99 -1.54", "N 1.72 -0.99 -1.53", "Ga -1.88 -1.08 1.89", "Ga 1.87 -1.08 1.89", "Ga 0.00 2.16 1.89"], "next_state_found": {"method": "HSE06", "higher_by_eV": {"HSE06": 0.07}, "net_spin_μB": 0, "structure": "One S lies on a 4-fold site of N, with 3 Ga at 2.27 to 2.29 Å and 1 Sn at 2.35 Å. One Sn lies on a 4-fold site of Ga, with 3 N at 2.01 to 2.02 Å and 1 S at 2.35 Å. Those two atoms are 2.35 Å apart."}}, {"method": "HSE06", "charge": 1, "stable_for_fermi_levels_eV": [3.04, 3.2], "net_spin_μB": 1, "structure": "One S lies on a 4-fold site of N, with 3 Ga at 2.26 to 2.29 Å and 1 Sn at 2.44 Å. One Sn lies 0.52 Å from a 4-fold site of Ga, with 3 N at 2.08 to 2.09 Å and 1 S at 2.44 Å. Those two atoms are 2.44 Å apart. Its largest moments, in μB, are 0.27 on Sn, 0.14 on N, 0.14 on N and 0.13 on N.", "energy_eV": {"HSE06": -2760.8}, "of_which_Kumagai_Oba_correction_eV": 0.318, "nearest_atoms": ["S -1.00 0.57 -0.41", "Sn 1.00 -0.57 0.41", "N 0.54 -2.39 -0.50", "N 2.34 0.73 -0.50", "N 0.54 -0.31 2.43", "Ga -1.01 2.71 0.35", "Ga -2.86 -0.48 0.35", "Ga -1.01 0.58 -2.69"], "next_state_found": {"method": "HSE06", "higher_by_eV": {"HSE06": 0.26}, "net_spin_μB": 1, "structure": "One Sn lies 0.38 Å from a 4-fold site of Ga, with 3 N at 2.03 Å and 1 S at 2.40 Å. One S lies on a 4-fold site of N, with 3 Ga at 2.27 Å and 1 Sn at 2.40 Å. Those two atoms are 2.40 Å apart. No atom near it has a moment of 0.1 μB."}}, {"method": "HSE06", "charge": 0, "stable_for_fermi_levels_eV": null, "net_spin_μB": 0, "structure": "One S lies on a 4-fold site of N, with 3 Ga at 2.26 to 2.28 Å and 1 Sn at 2.51 Å. One Sn lies 0.68 Å from a 4-fold site of Ga, with 3 N at 2.16 Å, 1 S at 2.51 Å and 2 Ga at 2.70 to 2.71 Å. Those two atoms are 2.51 Å apart.", "energy_eV": {"HSE06": -2757.561}, "of_which_Kumagai_Oba_correction_eV": 0}], "search": {"charges_tried": [-2, -1, 0, 1, 2, 3, 4], "r2SCAN_relaxations_in_the_small_cell": 363, "r2SCAN_relaxations_in_the_main_cell": 25, "HSE06_relaxations": 7}, "host_crystal": {"lattice": "relaxed in r²SCAN", "primitive_cell_Å": ["3.1830 0.0000 0.0000", "-1.5915 2.7566 0.0000", "0.0000 0.0000 5.1833"], "atoms_Å": ["Ga 0.0000 1.8377 0.0001", "Ga 1.5915 0.9189 2.5917", "N 0.0000 1.8377 1.9530", "N 1.5915 0.9189 4.5447"], "static_permittivity_in_r2SCAN_xx_yy_zz": [9.6, 9.6, 10.6], "supercells": {"small": {"atoms": 72, "nearest_image_Å": 9.9}, "main": {"atoms": 156, "nearest_image_Å": 12.6, "matrix": [[3, -1, 1], [-2, -3, 2], [1, -2, -2]], "k_point": [0.23, 0.27, 0.25]}, "large": {"atoms": 312, "nearest_image_Å": 16.4}}}, "run_times": ["search of many r²SCAN relaxations, four at a time, in the small cell, 11 runs (72 atoms): 372 to 2,052 s each on 16 vCPUs (AMD EPYC).", "r²SCAN relaxation, in the main cell, 32 runs: 49 to 357 s each on 8 vCPUs (AMD EPYC).", "HSE06 band edges, in the primitive cell (4 atoms): 11 s on 32 vCPUs (AMD EPYC).", "r²SCAN band edges, in the primitive cell, 2 runs (4 atoms): 6 to 9 s each on 32 vCPUs (AMD EPYC).", "HSE06 relaxation, in the main cell, 8 runs: 6 to 12 s each on one H100.", "r²SCAN relaxation, in the large cell: 58 s on 32 vCPUs (AMD EPYC).", "r²SCAN relaxation, in the large cell, 3 runs: 6 to 9 s each on one H100."]}